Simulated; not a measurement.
{"material": "amorphous SiO₂/largely crystalline HfO₂ with an oxide layer of 50% Ga and 50% Ti", "family": "dipole layers between amorphous silica and largely crystalline hafnia", "design": {"dopant": "Ga", "codopant": "Ti", "share": 50}, "added_cations_1e14_per_cm2": {"Ga": 3.63, "Ti": 3.63}, "method": "Learned potentials made this structure. NEP89 quenched the two films, and PET-MAD relaxed them, and then, with every mass set to 25 u, melted the middle of the stack at 5000 K, held it at 3200 K for 4.5 ps, cooled it to 1400 K in 9 ps and then to 100 K, and relaxed it. r²SCAN at 500 eV (PAW, Γ point, dipole correction) then relaxed it for up to 12 steps, towards 0.12 eV/Å. Atoms tagged 0 stayed where the potentials put them, and those tagged 2 moved as one body. The undoped stacks' and crystalline oxides' values were calculated beforehand in the DFT code, with the same PAW files. A threshold shift is the vacuum step of a blank, which is the same stack with a layer of HfO₂, less this stack's.", "check_against_measurements": "This method missed its check: for six elements, differences between mean shifts were 0.32 V off, where 0.25 was allowed and predicting no change gives 0.44. That supports a large change's direction, and not its size. The other quantities are unchecked. No measured shift was compared for Ga. Measured with Ti alone, in other stacks: about +0.25 V for 1 nm of its oxide (Maeng et al., Applied Physics Letters 96, 082905, 2010).", "limits": "There is no silicon channel, gate metal or fixed charge, and the layer was put at the interface by hand. The potentials have no explicit long-range electrostatics. PET-MAD's energies favour large dipoles more than r²SCAN's do, so it probably exaggerates differences between layers. The slab's free faces can set its gap. The melt's height is fixed by an assumed volume for each oxide, which the added thickness mostly repeats.", "note": "This is one small glass. Its step scatters from glass to glass by 0.6 to 1.2 V, depending on the layer, so only the mean of many is a prediction. A state's shares are as the DFT code divides it among the atoms, and another division would give other shares.", "zero_of_the_shifts": "The blank only adds HfO₂ to HfO₂, which should shift nothing, yet its vacuum step lies 0.26 ± 0.05 V from that of the stack with no layer, for an unknown cause. So the zero of these shifts is unsure by about that much, and those from the blank were mostly more negative than the measured ones.", "threshold_shift_of_all_cells_V": {"mean": 0.102, "standard_error": 0.063, "cells": 127, "mean_from_the_stack_with_no_layer": 0.364}, "r2SCAN": {"vacuum_step_hafnia_less_silica_eV": -1.212, "slab_gap_eV": 3.379, "highest_filled_state_shares": {"O": 0.93, "Si": 0.0, "Hf": 0.03, "Ti": 0.03, "Ga": 0.0}, "lowest_empty_state_shares": {"O": 0.23, "Si": 0.0, "Hf": 0.05, "Ti": 0.72, "Ga": 0.0}, "threshold_shift_V": -0.372, "largest_force_left_eV_per_angstrom": 0.095, "dopants": {"Ga": {"effective_coordination_number": 3.72, "oxygen_bond_angstrom": 1.838, "share_of_its_oxygens_on_Si": 0.54, "share_of_its_oxygens_on_Hf": 0.38}, "Ti": {"effective_coordination_number": 3.99, "oxygen_bond_angstrom": 1.841, "share_of_its_oxygens_on_Si": 0.0, "share_of_its_oxygens_on_Hf": 0.71}}, "Si_O_Si_bridges": 44, "oxygens_on_one_Si": 8, "O_O_bonds": 0}, "structure_from_the_learned_potentials": {"cell_angstrom": [10.5, 10.5, 29.0], "elements": "O O Si O O O O Si O O O Si O O O Si O Si Si O O O O O O O Si O Si Si O O O Si O O Si O Si O Si O O O O Si O O Si O Si O O O O Si O O Si O O Si Si O O Si Si O Si Si O O O Hf O Hf O Hf Hf Hf Hf Hf O O O O O Hf O O O O O O O Hf O Hf O Hf O Hf O O Hf O Hf O Hf O O O Hf O O O O Hf O O O O O Hf O Hf Hf O O O Hf O Hf O O O O Hf O Hf O O O O Ti O Ga O O O O O O Ti O O O Ga O Ga Ga Ti O Ti O O", "tags": "0111011001111001111101001101100101010000011001100000110001111011000011011112221212222212111212112221222111221211112221221212112112111111222221211111111111111111111111", "positions_angstrom": [[8.967, 6.445, 8.415], [9.307, 0.597, 13.855], [1.44, 3.429, 12.236], [5.066, 6.807, 9.961], [9.405, 0.626, 8.301], [7.352, 4.257, 16.266], [9.178, 4.871, 10.488], [9.169, 3.607, 6.546], [5.308, 5.463, 5.587], [4.843, 4.878, 14.651], [8.215, 9.088, 12.478], [7.861, 7.549, 12.055], [5.588, 10.236, 11.36], [7.286, 8.563, 8.178], [1.901, 3.538, 7.828], [8.499, 0.223, 12.525], [7.237, 0.245, 9.488], [2.039, 4.333, 9.242], [8.826, 0.005, 9.643], [2.774, 9.561, 10.051], [4.008, 9.13, 7.668], [3.623, 4.729, 9.381], [6.119, 5.39, 8.02], [0.86, 5.498, 9.088], [8.762, 0.185, 18.852], [7.244, 1.237, 12.732], [3.455, 10.267, 8.663], [7.864, 3.798, 12.405], [2.736, 9.116, 11.622], [6.698, 5.622, 6.468], [3.082, 10.198, 5.506], [9.243, 0.577, 11.11], [2.336, 0.606, 7.839], [9.929, 10.28, 15.095], [7.866, 4.524, 6.121], [1.208, 1.903, 12.662], [9.377, 0.523, 6.674], [7.292, 7.122, 6.112], [1.704, 3.716, 6.225], [3.676, 7.601, 5.372], [1.979, 0.696, 6.244], [1.522, 8.371, 12.376], [6.309, 7.3, 12.477], [3.804, 6.419, 7.552], [4.608, 0.813, 9.186], [4.335, 4.319, 13.242], [6.242, 2.326, 10.643], [8.884, 2.026, 6.222], [8.414, 7.812, 9.089], [9.402, 3.874, 8.131], [4.685, 5.792, 8.743], [0.396, 0.261, 6.096], [1.687, 3.526, 10.606], [2.762, 3.952, 13.046], [2.661, 4.949, 5.662], [9.754, 5.168, 9.036], [0.123, 4.007, 5.864], [0.085, 4.315, 12.595], [6.701, 2.668, 12.175], [4.536, 5.452, 12.089], [7.759, 7.335, 10.473], [7.172, 8.71, 6.545], [9.122, 4.807, 12.089], [1.725, 2.68, 17.471], [8.358, 9.813, 6.176], [4.127, 9.036, 6.051], [3.829, 6.07, 5.969], [2.122, 2.226, 5.668], [5.019, 6.87, 11.577], [5.891, 0.787, 10.193], [5.762, 9.239, 5.879], [9.424, 8.979, 9.55], [8.289, 6.82, 18.398], [9.218, 5.198, 19.21], [2.391, 10.49, 17.55], [3.798, 9.458, 22.093], [0.296, 5.577, 23.573], [2.045, 1.622, 23.197], [3.621, 1.745, 16.98], [7.293, 4.214, 22.103], [5.65, 7.269, 19.583], [2.046, 6.874, 23.201], [9.036, 5.624, 21.622], [7.298, 8.022, 23.628], [9.034, 0.373, 21.61], [0.296, 8.02, 23.624], [3.747, 2.069, 19.073], [0.295, 4.211, 22.099], [7.579, 4.081, 19.969], [9.213, 3.178, 18.067], [3.155, 1.548, 15.106], [5.549, 8.344, 21.812], [7.328, 1.375, 16.276], [2.045, 5.623, 21.618], [8.786, 6.334, 12.657], [3.653, 8.929, 16.997], [7.293, 2.769, 23.626], [7.295, 9.46, 22.094], [9.042, 3.098, 21.81], [9.083, 8.468, 19.415], [9.045, 8.344, 21.809], [0.294, 9.459, 22.095], [7.29, 0.327, 23.568], [0.26, 4.142, 20.042], [9.321, 7.218, 16.494], [10.431, 6.838, 19.802], [9.041, 1.623, 23.196], [5.544, 3.097, 21.812], [2.076, 3.205, 19.411], [5.547, 5.626, 21.62], [4.9, 3.427, 17.177], [2.066, 5.24, 18.437], [8.846, 1.966, 19.734], [9.062, 8.863, 15.129], [3.797, 0.324, 23.566], [2.047, 3.094, 21.807], [0.296, 2.767, 23.619], [0.491, 0.046, 18.23], [5.543, 0.374, 21.608], [3.796, 8.018, 23.624], [5.729, 5.481, 18.528], [2.046, 8.344, 21.809], [3.85, 6.453, 16.472], [5.547, 6.873, 23.206], [5.866, 9.574, 14.494], [5.684, 5.396, 16.367], [5.544, 1.62, 23.196], [0.337, 9.412, 19.978], [3.766, 4.272, 20.082], [0.288, 0.326, 23.566], [5.428, 3.474, 19.13], [1.794, 4.697, 15.702], [1.98, 6.827, 19.726], [0.415, 1.634, 19.503], [2.159, 7.804, 17.942], [10.162, 5.461, 17.246], [7.292, 5.577, 23.584], [9.044, 6.874, 23.205], [3.792, 2.766, 23.626], [3.796, 4.21, 22.1], [2.043, 0.371, 21.614], [3.788, 7.578, 20.167], [3.796, 5.576, 23.575], [5.209, 8.134, 17.939], [0.536, 3.861, 16.57], [3.216, 8.65, 15.111], [2.122, 0.891, 13.824], [9.87, 3.202, 15.389], [0.962, 10.028, 14.541], [4.966, 0.204, 17.206], [7.401, 9.288, 17.137], [0.767, 7.183, 15.485], [5.323, 3.058, 12.919], [8.373, 2.857, 16.387], [7.169, 8.667, 20.046], [3.222, 10.338, 12.666], [7.258, 6.884, 15.781], [7.078, 8.696, 15.428], [4.049, 8.136, 11.986], [5.021, 9.717, 12.972], [1.635, 8.291, 14.262], [2.136, 6.23, 16.71], [6.8, 1.817, 19.053], [6.811, 0.377, 17.67], [10.088, 0.605, 16.46], [10.064, 8.647, 17.628]]}, "structure_after_r2SCAN": {"cell_angstrom": [10.5, 10.5, 29.0], "elements": "O O Si O O O O Si O O O Si O O O Si O Si Si O O O O O O O Si O Si Si O O O Si O O Si O Si O Si O O O O Si O O Si O Si O O O O Si O O Si O O Si Si O O Si Si O Si Si O O O Hf O Hf O Hf Hf Hf Hf Hf O O O O O Hf O O O O O O O Hf O Hf O Hf O Hf O O Hf O Hf O Hf O O O Hf O O O O Hf O O O O O Hf O Hf Hf O O O Hf O Hf O O O O Hf O Hf O O O O Ti O Ga O O O O O O Ti O O O Ga O Ga Ga Ti O Ti O O", "tags": "0111011001111001111101001101100101010000011001100000110001111011000011011112221212222212111212112221222111221211112221221212112112111111222221211111111111111111111111", "positions_angstrom": [[8.967, 6.445, 8.415], [9.231, 0.647, 13.804], [1.37, 3.43, 12.201], [5.054, 6.818, 9.95], [9.405, 0.626, 8.301], [7.244, 4.292, 16.144], [9.153, 4.884, 10.478], [9.169, 3.607, 6.546], [5.308, 5.463, 5.587], [4.755, 4.87, 14.598], [8.146, 9.119, 12.436], [7.816, 7.568, 12.04], [5.558, 10.27, 11.372], [7.286, 8.563, 8.178], [1.901, 3.538, 7.828], [8.432, 0.254, 12.479], [7.22, 0.219, 9.491], [2.034, 4.332, 9.239], [8.811, 0.003, 9.633], [2.746, 9.538, 9.995], [4.008, 9.13, 7.668], [3.617, 4.731, 9.379], [6.119, 5.39, 8.02], [0.86, 5.498, 9.088], [8.679, 0.181, 18.731], [7.188, 1.278, 12.695], [3.455, 10.267, 8.663], [7.809, 3.844, 12.374], [2.681, 9.102, 11.556], [6.698, 5.622, 6.468], [3.082, 10.198, 5.506], [9.216, 0.601, 11.09], [2.336, 0.606, 7.839], [9.841, 10.277, 15.001], [7.866, 4.524, 6.121], [1.089, 1.912, 12.614], [9.377, 0.523, 6.674], [7.292, 7.122, 6.112], [1.704, 3.716, 6.225], [3.676, 7.601, 5.372], [1.979, 0.696, 6.244], [1.456, 8.332, 12.254], [6.268, 7.296, 12.456], [3.804, 6.419, 7.552], [4.608, 0.813, 9.186], [4.258, 4.322, 13.188], [6.248, 2.346, 10.587], [8.884, 2.026, 6.222], [8.414, 7.812, 9.089], [9.402, 3.874, 8.131], [4.685, 5.792, 8.743], [0.396, 0.261, 6.096], [1.647, 3.518, 10.582], [2.698, 3.924, 13.006], [2.661, 4.949, 5.662], [9.754, 5.168, 9.036], [0.123, 4.007, 5.864], [0.046, 4.348, 12.574], [6.66, 2.706, 12.125], [4.426, 5.494, 12.071], [7.738, 7.341, 10.462], [7.172, 8.71, 6.545], [9.082, 4.836, 12.075], [1.642, 2.748, 17.326], [8.358, 9.813, 6.176], [4.127, 9.036, 6.051], [3.829, 6.07, 5.969], [2.122, 2.226, 5.668], [4.972, 6.886, 11.563], [5.884, 0.794, 10.19], [5.762, 9.239, 5.879], [9.422, 8.978, 9.553], [8.153, 6.827, 18.219], [9.066, 5.202, 19.023], [2.317, 10.515, 17.416], [3.646, 9.486, 21.921], [0.144, 5.605, 23.401], [1.893, 1.649, 23.024], [3.534, 1.778, 16.874], [7.141, 4.242, 21.931], [5.492, 7.305, 19.454], [1.894, 6.902, 23.029], [8.884, 5.652, 21.449], [7.146, 8.05, 23.456], [8.882, 0.401, 21.438], [0.144, 8.047, 23.452], [3.614, 2.095, 18.955], [0.143, 4.239, 21.926], [7.416, 4.113, 19.802], [9.073, 3.17, 17.904], [3.057, 1.535, 15.007], [5.396, 8.371, 21.64], [7.237, 1.374, 16.146], [1.892, 5.651, 21.446], [8.757, 6.363, 12.649], [3.578, 8.969, 16.829], [7.141, 2.797, 23.453], [7.143, 9.488, 21.921], [8.89, 3.125, 21.637], [8.919, 8.487, 19.213], [8.893, 8.372, 21.637], [0.142, 9.487, 21.922], [7.138, 0.355, 23.395], [0.09, 4.128, 19.87], [9.22, 7.212, 16.332], [10.255, 6.838, 19.63], [8.889, 1.651, 23.023], [5.392, 3.125, 21.64], [1.948, 3.263, 19.262], [5.395, 5.654, 21.447], [4.823, 3.435, 17.074], [1.924, 5.34, 18.331], [8.77, 1.957, 19.586], [8.94, 8.887, 15.024], [3.645, 0.352, 23.394], [1.895, 3.122, 21.634], [0.144, 2.795, 23.446], [0.426, 0.022, 18.095], [5.391, 0.402, 21.436], [3.644, 8.046, 23.451], [5.592, 5.506, 18.414], [1.894, 8.372, 21.637], [3.736, 6.494, 16.326], [5.395, 6.901, 23.034], [5.738, 9.614, 14.481], [5.597, 5.454, 16.283], [5.391, 1.648, 23.024], [0.245, 9.357, 19.811], [3.636, 4.311, 19.916], [0.135, 0.354, 23.394], [5.32, 3.495, 19.021], [1.689, 4.742, 15.556], [1.787, 6.984, 19.582], [0.321, 1.629, 19.33], [2.048, 7.873, 17.768], [10.029, 5.443, 17.084], [7.14, 5.605, 23.411], [8.892, 6.902, 23.033], [3.64, 2.794, 23.453], [3.644, 4.238, 21.928], [1.89, 0.399, 21.441], [3.633, 7.7, 20.004], [3.643, 5.604, 23.403], [5.104, 8.119, 17.772], [0.432, 3.878, 16.398], [3.117, 8.672, 14.951], [2.011, 0.875, 13.738], [9.754, 3.214, 15.23], [0.855, 9.992, 14.42], [4.879, 0.227, 17.094], [7.32, 9.294, 17.086], [0.649, 7.181, 15.349], [5.266, 3.09, 12.833], [8.251, 2.878, 16.233], [7.015, 8.684, 19.884], [3.121, 10.354, 12.574], [7.154, 6.909, 15.644], [6.975, 8.729, 15.371], [4.014, 8.164, 11.947], [4.909, 9.754, 12.952], [1.536, 8.264, 14.131], [2.036, 6.263, 16.592], [6.701, 1.806, 18.937], [6.71, 0.408, 17.562], [10.024, 0.606, 16.355], [9.966, 8.637, 17.468]]}, "run_times": ["melt and quench of 2 cells with the learned potential PET-MAD, 64 runs (166 atoms): 3,446 to 5,649 s each on 4 vCPUs (AMD EPYC).", "r²SCAN relaxation, 128 runs (166 atoms): 92 to 744 s each on 16 vCPUs (AMD EPYC, Intel Xeon).", "HSE06 single point, 4 runs (166 atoms): 446 to 1,304 s each on 16 vCPUs (AMD EPYC, Intel Xeon)."]}